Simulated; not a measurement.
{"material": "amorphous SiO₂/largely crystalline HfO₂ with an oxide layer of 75% Dy and 25% Ce", "family": "dipole layers between amorphous silica and largely crystalline hafnia", "design": {"dopant": "Ce", "codopant": "Dy", "share": 75}, "added_cations_1e14_per_cm2": {"Ce": 1.81, "Dy": 5.44}, "method": "Learned potentials made this structure. NEP89 quenched the two films, and PET-MAD relaxed them, and then, with every mass set to 25 u, melted the middle of the stack at 5000 K, held it at 3200 K for 4.5 ps, cooled it to 1400 K in 9 ps and then to 100 K, and relaxed it. r²SCAN in our DFT code at 500 eV (PAW, Γ point, dipole correction) then relaxed it for up to 12 steps, towards 0.12 eV/Å. Atoms tagged 0 stayed where the potentials put them, and those tagged 2 moved as one body. The undoped stacks' and crystalline oxides' values were calculated beforehand in our DFT code, with the same PAW files. A threshold shift is the vacuum step of a blank, which is the same stack with a layer of HfO₂, less this stack's. The learned potential is poor for open 4f shells, so it melted Y in place of Dy, and only the DFT relaxation tells the two apart. There Dy is trivalent, with its 4f electrons held in the core, so their levels are left out of the gap.", "check_against_measurements": "This method missed its check: for six elements, differences between mean shifts were 0.32 V off, where 0.25 was allowed and predicting no change gives 0.44. That supports a large change's direction, and not its size. The other quantities are unchecked. No measured shift was compared for Ce. Measured with Dy alone, in other stacks: about −0.25 V from a 1 nm cap, of which an unknown share reached the interface (Van Elshocht et al., Journal of Vacuum Science and Technology B 27, 209, 2009).", "limits": "There is no silicon channel, gate metal or fixed charge, and the layer was put at the interface by hand. The potentials have no explicit long-range electrostatics. PET-MAD's energies favour large dipoles more than r²SCAN's do, so it probably exaggerates differences between layers. The slab's free faces can set its gap. The melt's height is fixed by an assumed volume for each oxide, which the added thickness mostly repeats.", "note": "This is one small glass. Its step scatters from glass to glass by 0.6 to 1.2 V, depending on the layer, so only the mean of many is a prediction. A state's shares are as our DFT code divides it among the atoms, and another division would give other shares.", "caution": "Some of these results are doubtful; see the notes after them.", "zero_of_the_shifts": "The blank only adds HfO₂ to HfO₂, which should shift nothing, yet its vacuum step lies 0.26 ± 0.05 V from that of the stack with no layer, for an unknown cause. So the zero of these shifts is unsure by about that much, and those from the blank were mostly more negative than the measured ones.", "threshold_shift_of_all_cells_V": {"mean": -0.515, "standard_error": 0.065, "cells": 123, "mean_from_the_stack_with_no_layer": -0.246}, "r2SCAN": {"vacuum_step_hafnia_less_silica_eV": -1.46, "slab_gap_eV": 1.456, "highest_filled_state_shares": {"O": 0.96, "Si": 0.0, "Hf": 0.04, "Dy": 0.0, "Ce": 0.0}, "lowest_empty_state_shares": {"O": 0.04, "Si": 0.0, "Hf": 0.0, "Dy": 0.0, "Ce": 0.96}, "threshold_shift_V": 0.121, "largest_force_left_eV_per_angstrom": 0.085, "dopants": {"Ce": {"effective_coordination_number": 4.82, "oxygen_bond_angstrom": 2.221, "share_of_its_oxygens_on_Si": 0.18, "share_of_its_oxygens_on_Hf": 0.73}, "Dy": {"effective_coordination_number": 5.1, "oxygen_bond_angstrom": 2.24, "share_of_its_oxygens_on_Si": 0.42, "share_of_its_oxygens_on_Hf": 0.54}}, "Si_O_Si_bridges": 42, "oxygens_on_one_Si": 12, "O_O_bonds": 0}, "structure_from_the_learned_potentials": {"cell_angstrom": [10.5, 10.5, 30.0], "elements": "O Si O O O O Si O O O Si O O O Si O O Si O Si O Si O O O Si O Si Si O Si Si O O O O Si O O O O O Si O O O O O Si Si Si Si O O O O O O O O Si O O Si Si Si O O Si O Si O Hf O O O Hf Hf Hf O O O Hf Hf O O O Hf Hf O O Hf O O O O Hf O O Hf Hf Hf O O O O O O Hf O Hf O O O O O Hf O Hf Hf O Hf O Hf O O O O O O Hf O Hf O O O O O Hf Hf O O O O O O Dy O O O O O Dy O Dy Dy O O O Dy Ce Ce O Dy O", "tags": "101011110110010110111010100010111101110000100001001010100100000101101100222222211122122112121111122112221122211121212121212121212211221212111211111111111111111111111", "positions_angstrom": [[5.313, 1.804, 13.343], [9.276, 6.598, 9.105], [1.503, 9.906, 10.809], [2.996, 5.014, 5.388], [7.148, 1.579, 11.452], [8.724, 5.386, 13.778], [7.36, 4.586, 13.681], [9.227, 0.047, 10.66], [1.563, 6.036, 7.119], [5.25, 4.982, 10.157], [0.225, 0.347, 11.362], [9.256, 2.443, 7.672], [2.486, 1.594, 9.112], [6.713, 2.311, 20.398], [8.118, 1.306, 7.561], [6.439, 8.703, 13.029], [3.113, 3.239, 13.328], [5.619, 5.34, 8.659], [3.317, 1.098, 11.657], [3.125, 10.183, 10.76], [7.617, 0.42, 13.748], [3.418, 9.474, 7.642], [3.183, 0.777, 14.417], [8.483, 7.932, 8.586], [4.189, 9.292, 11.656], [4.455, 5.193, 6.091], [5.246, 6.572, 5.728], [1.819, 4.564, 6.455], [5.729, 8.778, 11.564], [4.248, 5.209, 7.749], [3.686, 1.664, 13.148], [1.553, 2.694, 9.957], [2.436, 3.737, 10.831], [8.975, 6.332, 10.662], [0.328, 7.123, 9.051], [6.435, 5.084, 12.455], [7.642, 9.282, 13.965], [7.105, 9.201, 15.496], [0.644, 3.569, 8.959], [4.739, 2.2, 7.805], [10.146, 8.079, 6.677], [4.772, 8.794, 7.066], [5.275, 5.727, 11.57], [6.522, 4.073, 8.14], [7.016, 1.912, 6.527], [3.622, 9.763, 9.245], [6.17, 6.789, 8.187], [6.675, 9.671, 10.578], [5.922, 2.996, 7.049], [5.887, 7.631, 6.813], [7.654, 0.483, 10.382], [8.675, 8.676, 7.161], [0.245, 0.204, 12.94], [8.685, 10.321, 7.21], [0.557, 1.868, 10.903], [0.257, 4.085, 6.352], [2.465, 3.141, 6.976], [5.609, 7.237, 11.141], [2.119, 8.528, 7.495], [7.323, 1.287, 8.976], [10.026, 3.853, 7.806], [3.101, 0.407, 6.909], [5.366, 3.873, 5.789], [2.548, 4.472, 12.277], [0.922, 7.451, 7.558], [6.912, 1.687, 13.03], [7.661, 2.992, 13.57], [9.201, 5.213, 8.206], [9.22, 7.471, 17.132], [3.85, 5.492, 12.314], [3.167, 1.871, 7.657], [7.318, 8.254, 6.323], [9.572, 2.421, 23.083], [8.217, 9.425, 24.543], [2.966, 5.921, 24.553], [8.217, 5.92, 24.544], [9.585, 5.92, 23.076], [6.915, 4.168, 24.182], [9.584, 9.422, 23.074], [7.898, 6.788, 16.563], [3.846, 6.731, 15.512], [4.076, 2.383, 16.766], [1.67, 7.67, 24.183], [6.922, 7.671, 24.174], [9.092, 7.584, 18.824], [8.158, 0.685, 22.593], [5.767, 2.423, 24.611], [2.306, 3.041, 17.703], [7.833, 7.712, 20.496], [2.908, 4.163, 22.602], [1.781, 2.326, 19.766], [1.662, 0.673, 24.19], [6.8, 2.487, 17.099], [4.096, 9.354, 20.884], [6.774, 5.99, 20.666], [9.635, 9.002, 16.782], [5.217, 9.405, 19.167], [0.514, 2.421, 24.612], [5.437, 4.169, 22.798], [5.503, 2.365, 18.696], [2.642, 4.17, 20.517], [4.332, 5.921, 23.08], [0.189, 4.168, 22.8], [5.777, 5.926, 24.603], [3.915, 3.925, 18.908], [9.183, 2.44, 20.976], [2.921, 7.673, 22.598], [5.436, 0.675, 22.798], [4.32, 2.422, 23.089], [1.412, 4.57, 18.787], [2.834, 0.815, 20.52], [4.017, 5.843, 20.885], [5.778, 9.42, 24.604], [9.31, 9.384, 20.892], [5.447, 7.673, 22.786], [9.026, 4.555, 18.767], [6.915, 0.674, 24.181], [6.475, 4.22, 18.992], [4.332, 9.423, 23.082], [3.31, 0.302, 16.39], [2.958, 2.424, 24.571], [2.57, 7.706, 20.461], [8.159, 4.162, 22.594], [7.979, 4.082, 20.467], [0.525, 5.925, 24.607], [1.661, 9.644, 20.375], [2.966, 9.424, 24.554], [3.974, 0.712, 18.866], [0.188, 0.675, 22.799], [2.907, 0.685, 22.603], [5.278, 5.892, 19.254], [10.457, 6.422, 16.987], [1.664, 4.168, 24.189], [8.209, 2.423, 24.562], [2.029, 9.164, 16.07], [0.199, 7.672, 22.79], [4.002, 2.464, 21.045], [8.172, 7.673, 22.589], [7.965, 0.715, 20.445], [0.029, 5.893, 19.298], [6.332, 7.694, 18.749], [0.524, 9.418, 24.605], [3.796, 7.494, 18.832], [9.305, 5.929, 20.955], [1.217, 7.602, 18.876], [6.468, 4.751, 15.018], [4.296, 4.444, 15.463], [1.25, 5.296, 12.696], [1.492, 5.958, 20.825], [6.763, 9.423, 20.622], [2.366, 4.564, 16.373], [4.735, 9.458, 17.062], [0.003, 9.551, 19.01], [5.42, 5.564, 17.205], [5.795, 7.616, 16.349], [7.519, 4.598, 17.05], [9.098, 8.59, 13.762], [1.681, 1.213, 17.086], [6.491, 0.453, 18.685], [9.911, 6.527, 12.537], [2.24, 6.969, 16.799], [7.917, 0.57, 16.805], [9.062, 0.629, 18.752], [0.232, 10.082, 14.95], [9.504, 1.112, 15.803]]}, "structure_after_r2SCAN": {"cell_angstrom": [10.5, 10.5, 30.0], "elements": "O Si O O O O Si O O O Si O O O Si O O Si O Si O Si O O O Si O Si Si O Si Si O O O O Si O O O O O Si O O O O O Si Si Si Si O O O O O O O O Si O O Si Si Si O O Si O Si O Hf O O O Hf Hf Hf O O O Hf Hf O O O Hf Hf O O Hf O O O O Hf O O Hf Hf Hf O O O O O O Hf O Hf O O O O O Hf O Hf Hf O Hf O Hf O O O O O O Hf O Hf O O O O O Hf Hf O O O O O O Dy O O O O O Dy O Dy Dy O O O Dy Ce Ce O Dy O", "tags": "101011110110010110111010100010111101110000100001001010100100000101101100222222211122122112121111122112221122211121212121212121212211221212111211111111111111111111111", "positions_angstrom": [[5.238, 1.864, 13.251], [9.276, 6.598, 9.105], [1.44, 9.93, 10.802], [2.996, 5.014, 5.388], [7.095, 1.648, 11.38], [8.667, 5.366, 13.794], [7.282, 4.624, 13.554], [9.179, 0.065, 10.658], [1.563, 6.036, 7.119], [5.14, 4.965, 10.122], [0.168, 0.372, 11.364], [9.256, 2.443, 7.672], [2.486, 1.594, 9.112], [6.217, 2.432, 20.171], [8.118, 1.306, 7.561], [6.284, 8.615, 12.99], [2.966, 3.216, 13.29], [5.619, 5.34, 8.659], [3.259, 1.146, 11.578], [3.06, 10.21, 10.731], [7.496, 0.393, 13.593], [3.418, 9.474, 7.642], [3.153, 0.743, 14.301], [8.483, 7.932, 8.586], [4.098, 9.336, 11.666], [4.455, 5.193, 6.091], [5.246, 6.572, 5.728], [1.819, 4.564, 6.455], [5.612, 8.78, 11.517], [4.248, 5.209, 7.749], [3.625, 1.677, 13.073], [1.545, 2.69, 9.95], [2.431, 3.77, 10.782], [8.964, 6.345, 10.66], [0.328, 7.123, 9.051], [6.562, 5.175, 12.223], [7.516, 9.258, 13.846], [6.926, 9.25, 15.362], [0.644, 3.569, 8.959], [4.739, 2.2, 7.805], [10.146, 8.079, 6.677], [4.772, 8.794, 7.066], [5.247, 5.731, 11.515], [6.522, 4.073, 8.14], [7.016, 1.912, 6.527], [3.622, 9.763, 9.245], [6.17, 6.789, 8.187], [6.613, 9.691, 10.6], [5.922, 2.996, 7.049], [5.887, 7.631, 6.813], [7.609, 0.492, 10.38], [8.675, 8.676, 7.161], [0.153, 0.263, 12.944], [8.685, 10.321, 7.21], [0.537, 1.886, 10.899], [0.257, 4.085, 6.352], [2.465, 3.141, 6.976], [5.419, 7.256, 11.047], [2.119, 8.528, 7.495], [7.323, 1.287, 8.976], [10.026, 3.853, 7.806], [3.101, 0.407, 6.909], [5.366, 3.873, 5.789], [2.505, 4.474, 12.231], [0.922, 7.451, 7.558], [6.83, 1.724, 12.948], [7.565, 3.02, 13.531], [9.201, 5.213, 8.206], [8.884, 7.563, 16.845], [3.914, 5.376, 12.412], [3.167, 1.871, 7.657], [7.318, 8.254, 6.323], [9.023, 2.477, 22.809], [7.668, 9.481, 24.269], [2.418, 5.977, 24.279], [7.668, 5.977, 24.271], [9.036, 5.976, 22.802], [6.367, 4.225, 23.908], [9.036, 9.478, 22.8], [7.565, 6.857, 16.293], [3.496, 6.898, 15.238], [3.69, 2.452, 16.642], [1.121, 7.727, 23.909], [6.373, 7.728, 23.9], [8.674, 7.637, 18.54], [7.61, 0.741, 22.319], [5.218, 2.479, 24.337], [1.862, 3.158, 17.326], [7.357, 7.751, 20.21], [2.36, 4.22, 22.328], [1.37, 2.343, 19.318], [1.114, 0.729, 23.916], [6.362, 2.585, 16.84], [3.602, 9.411, 20.602], [6.27, 6.041, 20.402], [9.338, 9.107, 16.577], [4.779, 9.45, 18.909], [-0.034, 2.477, 24.338], [4.889, 4.225, 22.524], [5.048, 2.51, 18.401], [2.178, 4.229, 20.212], [3.784, 5.978, 22.806], [-0.36, 4.225, 22.526], [5.228, 5.982, 24.329], [3.498, 4.081, 18.646], [8.69, 2.498, 20.704], [2.372, 7.73, 22.325], [4.888, 0.731, 22.524], [3.772, 2.479, 22.816], [0.98, 4.641, 18.491], [2.344, 0.848, 20.212], [3.518, 5.924, 20.598], [5.229, 9.476, 24.33], [8.791, 9.406, 20.639], [4.899, 7.729, 22.512], [8.613, 4.596, 18.508], [6.367, 0.73, 23.908], [6.06, 4.299, 18.694], [3.783, 9.479, 22.808], [3.046, 0.367, 16.268], [2.41, 2.48, 24.297], [2.109, 7.758, 20.207], [7.611, 4.218, 22.32], [7.515, 4.144, 20.201], [-0.023, 5.981, 24.333], [1.158, 9.7, 20.169], [2.417, 9.48, 24.28], [3.406, 0.609, 18.5], [-0.36, 0.732, 22.525], [2.359, 0.741, 22.33], [4.818, 5.941, 18.97], [10.128, 6.52, 16.704], [1.115, 4.224, 23.915], [7.66, 2.479, 24.288], [1.729, 9.259, 16.048], [-0.349, 7.728, 22.516], [3.471, 2.507, 20.745], [7.623, 7.73, 22.315], [7.421, 0.801, 20.197], [-0.412, 5.947, 19.046], [5.91, 7.741, 18.477], [-0.024, 9.475, 24.332], [3.354, 7.559, 18.54], [8.804, 6.006, 20.675], [0.778, 7.663, 18.649], [6.2, 4.848, 14.741], [3.989, 4.706, 15.107], [1.26, 5.366, 12.657], [1.001, 5.996, 20.569], [6.27, 9.471, 20.351], [2.058, 4.752, 16.112], [4.52, 9.532, 16.778], [-0.5, 9.576, 18.829], [5.044, 5.642, 16.9], [5.488, 7.7, 16.062], [7.152, 4.672, 16.793], [8.942, 8.543, 13.629], [1.258, 1.393, 16.477], [5.969, 0.595, 18.488], [9.831, 6.569, 12.56], [1.901, 7.072, 16.606], [7.441, 0.654, 16.612], [8.558, 0.66, 18.544], [0.026, 10.456, 15.028], [9.031, 1.34, 15.729]]}, "notes_on_the_results": {"known_limit": "Where our DFT code holds a lanthanide's 4f shell in the core, it uses pslibrary's PAW files with an added f projector. That projector was set by agreement with VASP, so a repeat in VASP isn't wholly independent. "}, "run_times": ["melt and quench of 2 cells with the learned potential PET-MAD, 64 runs (165 atoms): 2,135 to 6,013 s each on 4 vCPUs (AMD EPYC, Intel Xeon).", "r²SCAN relaxation in our DFT code, 128 runs (165 atoms): 300 to 4,334 s each on 16 vCPUs (AMD EPYC, Intel Xeon).", "HSE06 single point in our DFT code, 4 runs (165 atoms): 596 to 1,143 s each on 16 vCPUs (AMD EPYC, Intel Xeon)."]}